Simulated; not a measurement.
{"formula": "Y2MoO6", "space_group": "I4_1/acd", "property": "Bader charges", "method": {"name": "r²SCAN, with Bader's analysis of the density", "program": "our DFT code", "known_error": "In our tests on over 100 crystals, our DFT code's and VASP's mean charges of an element differed by 0.01 e in the median, and by about 0.3 e at most, in perchlorates, where our DFT code's match a calculation with all the electrons."}, "notes": ["Sites are numbered by element in the order of the structure's list, and are given only where an element's atoms differ by 0.05 e or more.", "A Bader charge is not an oxidation state: in a salt it's usually smaller, and in an alloy it also counts how the atoms share the space.", "Our own script averages the atoms' charges, and gives any maximum of the density on a bond between two like atoms of a non-metal or metalloid to those atoms.", "The remaining notes are on the crystal's structure and ground state.", "The gap in r²SCAN is typically 20 to 30% too narrow, by our tests."], "caution": "The crystal's structure or ground state is in some doubt; see the notes after the results.", "structure": {"origin_choice": 2, "cell": {"a": 5.474, "c": 30.93}, "sites": [["Y", "16d", 0, 0.25, 0.0366], ["Mo", "8a", 0, 0.25, 0.375], ["O", "16e", 0.2424, 0, 0.25], ["O", "32g", 0.1738, 0.0716, 0.8377]], "relaxed_in": "r²SCAN", "starting_structure": "a guess, made by putting other elements into another crystal's structure, and relaxing or resizing it with learned potentials"}, "values": {"mean_charges_e": {"Y": 2.26, "Mo": 2.78, "O": -1.22}, "charges_of_unlike_sites_e": {"O1": -1.41, "O2": -1.12}, "mean_basin_volumes_Å3": {"Y": 12.4, "Mo": 9.4, "O": 13.6}}, "ground_state": {"method": "r²SCAN", "program": "our DFT code", "energy_above_hull_meV_per_atom": 18, "magnetic_order": "none"}, "notes_on_the_results": {"notes": ["The remaining notes are on the crystal's structure and ground state.", "The crystal lies 18 meV per atom above another structure of this formula, a measured one (COD 1533443) in space group C2/c."]}, "run_times": {"this_property": ["Our DFT code, r²SCAN single point with Bader charges (36 atoms, 100 k-points): 13 s on 16 vCPUs (AMD EPYC)."]}}